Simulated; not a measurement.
{"formula": "SrAu2In4", "space_group": "Cmmm", "property": "orbital make-up of the electronic states", "method": {"name": "r²SCAN, with Löwdin's projections of the states", "program": "our DFT code", "known_error": "In our tests on 61 crystals, our DFT code and VASP agreed within 0.05 eV on a centre and 1 point on a share nine times in ten, but another choice of orbitals often changes a share by 10 to 60% of itself, and typically moves a centre by 0.1 eV, or by 0.3 for an early metal's d and 0.7 for a metal's p."}, "notes": ["Our DFT code projects the states on free atoms' orbitals, made orthogonal by Löwdin's method, and our own script averages over energy, so counts and shares are approximate.", "A shell's centre is the mean energy of the middle 80% of its filled states, over all its element's atoms, and its marks are the means around their 10% and 90% points. Its count includes its share of the bonds, so a formally empty shell has one too.", "Energies are from the Fermi level, and states are counted down to −12 eV, or −17 for In 5s and In 5p. A shell may have gaps between its marks, so its centre is a mean and needn't be a level. Weight in a distant band can pull a mark far out, and the centre too.", "Densities of states are of both spins, and are converged to about 5%, except beside narrow peaks and in dips. Those at the Fermi level are averaged over about 0.1 eV, so beside a steep edge they take in its tail.", "The rest of the states lies in shells that aren't named, such as most elements' outer s, or in no orbital, as between the atoms. Most metals' empty p shells aren't projected on, so their neighbours' counts and shares take in part of that weight.", "The empty d shell of Sr is projected on for the shares, and not for the counts.", "The d shell of Sr is wide enough to take in part of the neighbours' states, so its weight at the Fermi level can be too high.", "These states are calculated without spin–orbit coupling, which would split Au 5d and In 5p."], "structure": {"cell": {"a": 4.486, "b": 17.555, "c": 4.449}, "sites": [["Sr", "2a", 0, 0, 0], ["Au", "4j", 0, 0.4229, 0.5], ["In", "4i", 0, 0.3174, 0], ["In", "4j", 0, 0.1769, 0.5]], "relaxed_in": "r²SCAN", "starting_structure": "a calculated one from the Alexandria database"}, "values": {"filled_shells": {"Au 5d": {"electrons_per_atom": 9.7, "centre_eV": -4.77, "lower_mark_eV": -5.8, "upper_mark_eV": -3.5}, "In 5s": {"electrons_per_atom": 1.3, "centre_eV": -5.13, "lower_mark_eV": -8.9, "upper_mark_eV": -1.2}, "In 5p": {"electrons_per_atom": 2.0, "centre_eV": -3.59, "lower_mark_eV": -7.8, "upper_mark_eV": -0.6}}, "states_at_the_fermi_level_per_eV_per_atom": 0.31, "mean_states_per_eV_per_atom_in_ranges_from_the_fermi_level": {"−1.5 to 0 eV": 0.38, "−0.3 to 0 eV": 0.34, "0 to 0.3 eV": 0.34, "0 to 1.5 eV": 0.43}, "shares_at_the_fermi_level_percent": {"In 5p": 53, "In 5s": 14, "Sr 4d": 13, "Au 5d": 6, "the rest": 14}, "states_at_the_fermi_level_per_eV_per_atom_of_its_element": {"Sr 4d": 0.28, "Au 5d": 0.063, "In 5s": 0.077, "In 5p": 0.29}}, "ground_state": {"method": "r²SCAN", "program": "our DFT code", "energy_above_hull_meV_per_atom": 79, "magnetic_order": "none"}, "notes_on_the_results": {"notes": ["Within 1.5 eV of the Fermi level the density of states, per eV and atom and averaged over about 0.1 eV, is highest (0.58) at +1.40 eV. Within 1.5 eV of the Fermi level it is lowest (0.31) at the Fermi level.", "The remaining notes are on the crystal's structure and ground state.", "Another structure of this formula, one from Alexandria in space group Pnma, lies 70 meV per atom below the crystal."]}, "run_times": {"this_property": ["Our DFT code, r²SCAN single point with density of states, 2 runs (7 atoms, 8×8×8 k-mesh, 15×15×15 k-mesh for the density of states): 25 to 27 s each on 16 vCPUs (AMD EPYC).", "Of these, the runs added for the analysis of the shells (methods run: r²SCAN) used 6.7 vCPU-minutes.", "Of these, the runs added for the analysis of the Fermi level (methods run: r²SCAN) used 7.2 vCPU-minutes.", "A calculation may also rest on runs that weren't added for it."]}}